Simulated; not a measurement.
{"formula": "CaYAuTe2Se", "space_group": "Cmcm", "property": "band gap", "method": {"name": "HSE06, without phonons or spin–orbit coupling, but for the values that name the coupling", "program": "dft", "known_error": "In our tests on 150 semiconductors to which it gave 1 to 4 eV, HSE06 missed the measured gap by 0.3 eV on average, and was up to about 1 eV too narrow in ionic ones."}, "notes": ["The change that spin–orbit coupling makes to the gap is from HSE06 made self-consistent with it.", "In our tests on 16 gaps under 4 eV, HSE06 with the coupling was 0.2 eV narrower than measured on average, and it can be 1 eV narrower in an ionic crystal."], "values": {"band_gap_eV": 1.33, "gap_type": "direct", "valence_top_at": "Γ", "conduction_bottom_at": "Γ", "least_direct_gap_eV": 1.33, "band_gap_with_spin_orbit_eV": 1.15, "least_direct_gap_with_spin_orbit_eV": 1.15}, "structure": {"cell": {"a": 4.235, "b": 14.284, "c": 10.658}, "sites": [["Ca", "4c", 0, 0.2595, 0.25], ["Y", "4a", 0, 0, 0], ["Au", "4c", 0, 0.5234, 0.25], ["Te", "8f", 0, 0.3486, 0.5598], ["Se", "4c", 0, 0.9098, 0.25]], "relaxed_in": "r²SCAN+rVV10", "starting_structure": "a calculated one from the Open Quantum Materials Database"}, "ground_state": {"method": "r²SCAN+rVV10", "program": "dft", "energy_above_hull_meV_per_atom": 104, "band_gap_eV": 0.94, "band_gap_with_spin_orbit_eV": 0.8, "magnetic_order": "none"}, "run_times": {"this_property": ["HSE06 single point with band energies (12 atoms, 81 k-points, bands at 5 k-points): 39 s on 16 vCPUs (AMD EPYC).", "HSE06 single point (12 atoms, 12 k-points): 14 s on 16 vCPUs (AMD EPYC).", "HSE06+SOC single point (12 atoms, 12 k-points): 80 s on 16 vCPUs (AMD EPYC).", "Together these used 35 vCPU-minutes."]}}